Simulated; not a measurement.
{"title": "First ligand exchange, on hydroxylated monoclinic HfO₂(-111), with 2.3 terminal OH and 2.3 bridging OH per nm²: Sb(NMe₂)₃ binds at O–H and loses NMe₂ as HNMe₂", "sort": "first ligand exchange", "process": "Steps of this sort occur in a precursor's half-cycle of atomic layer deposition. These molecules and this surface are one of many combinations that were calculated for comparison, and need not be a working process.", "equation": "O–H* + Sb(NMe₂)₃ → O–Sb(NMe₂)₂* + HNMe₂", "notation": "A star marks what is bound to the surface. NMe₂ is dimethylamido.", "surface": "hydroxylated monoclinic HfO₂(-111), with 2.3 terminal OH and 2.3 bridging OH per nm²", "molecules": ["Sb(NMe₂)₃, tris(dimethylamido)antimony", "HNMe₂, dimethylamine"], "series": [{"series": "on several surfaces: Sb(NMe₂)₃ binds at X–H and loses NMe₂ as HNMe₂", "what_changes": "the surface", "here": "hydroxylated monoclinic HfO₂(-111), with 2.3 terminal OH and 2.3 bridging OH per nm²"}, {"series": "on hydroxylated monoclinic HfO₂(-111), with 2.3 terminal OH and 2.3 bridging OH per nm²: M(NMe₂)₃ binds at O–H and loses NMe₂ as HNMe₂", "what_changes": "the central atom M", "here": "Sb"}, {"series": "on hydroxylated monoclinic HfO₂(-111), with 2.3 terminal OH and 2.3 bridging OH per nm²: SbL₃ binds at O–H and loses L as HL", "what_changes": "the ligand L", "here": "NMe₂"}], "method": {"slab": "The slab was cut from the bulk crystal, with 3 trilayers, of which the lowest is held. Water was split on it, at places that were sought with the learned potential PET-MAD and ranked in r²SCAN+rVV10. Its back has the same ending, which is held too. The cell has r²SCAN+rVV10's own lattice constants. A terminal OH can lean over to bridge two Hf at almost no change of energy, so an adsorbate can move it. On the like face of ZrO₂ every OH is bridging. For this record DFT relaxed all but the 45 held atoms of the slab's 126 (Hf₃₆H₁₂O₇₈), in a periodic cell of 11.87 by 12.09 Å at 114° (1.31 nm²) that is 30 Å high.", "dft": "Plane-wave PAW DFT in our DFT code, with a cutoff of 540 eV (around which the plane waves fade out), the Γ point alone, Gaussian smearing of 0.01 eV and a dipole correction. Each gas is one molecule in a box, at the same cutoff. Structures were converged on r²SCAN+rVV10's own forces, to 0.03 eV/Å unless a doubt says otherwise, by our optimiser, in which a learned potential only chooses the next point. Each energy is then a single point with a search for lower electronic states, magnetic ones included. The values in HSE06-D3(BJ), rev-vdW-DF2, RPBE and ωB97M-V are such single points on r²SCAN+rVV10's structures, and not those methods' own minima or saddles. RPBE has no dispersion term, so can put a state that dispersion binds, as it does a large adsorbed molecule, far too high.", "search": "Paths were searched with the potential PET-MAD (PET-MAD-S 1.6, learned from r²SCAN without spin), with D3(BJ) added. From 26 choices of reacting atoms it relaxed 224 poses with the bonds half made, tried to climb from 33 of them to saddles, and drove the bonds from 20 other starts, and found 37 paths, repeats included. The choices were of these sorts: at an OH bonded to one Hf, with that group's own hydrogen; at an OH bonded to two Hf, with that group's own hydrogen; at an OH bonded to two Hf, with the proton of a neighbour, an OH bonded to one Hf; at an OH bonded to one Hf, with the proton of a neighbour, an OH bonded to two Hf; at an O atom bonded to three Hf, with the proton of a neighbour, an OH bonded to two Hf; at an O atom bonded to three Hf, with the proton of a neighbour, an OH bonded to one Hf; at an OH bonded to one Hf, with that group's own hydrogen, from a start that also touches an O atom bonded to three Hf; at an OH bonded to two Hf, with that group's own hydrogen, from a start that also touches an OH bonded to one Hf; and 2 more. A second learned potential made 192 further searches for saddles and relaxed 200 poses of the adsorbed gas. 8 of the lowest paths were then tried in DFT. The record gives one that runs downhill from the gas if there is one, and otherwise the lowest, preferring those without side reactions. Each saddle has a negative curvature in DFT, and was followed down on both sides. A lower path, or another reaction altogether, may exist. Any barrier between the gas and the path's start wasn't searched for in DFT.", "zero_point_terms": "They are harmonic, from the vibrations of 16 atoms at and around the reacting bonds, with all the others held. Each is for r²SCAN+rVV10's own states, and needn't suit a method whose value is between others. None is given for a value whose free molecule isn't wholly among those atoms.", "warnings": "The optimiser's points go through the program's interface for dynamics, which can warn of a trajectory's energy whenever the search jumps to an unrelated structure. A real change of electronic state at a given structure shows against its single point, and is then listed as a doubt."}, "known_errors": ["This sort of step missed our check against measurements. Against 4 measured apparent activation energies, of silanes with silica's OH and of water with Al–CH₃, with zero-point terms added, r²SCAN+rVV10 was off by 0.27 eV on average (31% of their mean size), and too low in 2. On the same structures the error was 0.26 eV (30%) in HSE06-D3(BJ), 0.28 eV (33%) in rev-vdW-DF2, 0.48 eV (56%) in RPBE. Of 5 differences over 0.3 eV between those cases, r²SCAN+rVV10 had the right sign in 3, and was off by 0.45 eV (55%) on average. One reference was measured in supercritical CO₂, and one is our slope through two measured rates. No barrier of a metal precursor, or on a nitride, was checked. As a rough test of energies, one molecule's ligand exchanges in r²SCAN+rVV10 released this share of a whole cycle's measured heat, which includes the film's condensation: 72% for Al₂O₃.", "In 97 random steps of this kind, searched with one potential, a second search with twice the tries found a path more than 0.1 eV lower, or one with no barrier, in 16, where barriers averaged 0.9 eV. Three slower ones hadn't ended, and neither search can find a mechanism that wasn't among its routes.", "On our structures, mostly of non-metals, VASP's single points repeated 133 of r²SCAN+rVV10's barriers to 0.008 eV on average (1% of their mean size), and 159 reaction energies to 0.012 eV (1%). A finer k-mesh moved such values by under 0.01 eV on average (under 1%), and by 0.17 eV at most.", "Energies are electronic ones, extrapolated to no smearing, with no zero-point, thermal or entropy terms and no spin–orbit coupling. They hold for this slab and coverage, and the slab's size wasn't varied for this case."], "doubts": ["Some of these results are doubtful; see the notes after them."], "reacting_bonds": {"site_and_mechanism": "at an OH bonded to two Hf, with that group's own hydrogen", "bonds_to_form": ["H118–N138", "Sb127–O115"], "bonds_to_break": ["O115–H118"], "bonds_free_to_break_or_stay": ["Sb127–N138"]}, "outcome": "One saddle was found on the path.", "values": [{"quantity": "barrier", "definition": "The energy of the saddle less that of the adsorbed complex. The path itself starts 0.19 eV above the latter, and no barrier between those two was calculated.", "eV": {"r²SCAN+rVV10": 0.34, "HSE06-D3(BJ)": 0.39, "rev-vdW-DF2": 0.29, "RPBE": 0.17, "ωB97M-V": 0.45}, "agreement": "The slab's 4 methods with dispersion span 0.16 eV, or 47% of r²SCAN+rVV10's value.", "zero_point_term_to_add_eV": {"r²SCAN+rVV10": -0.08}}, {"quantity": "saddle's energy from the gas", "definition": "The energy of the saddle less that of the reactants apart. It's negative where the saddle lies below the gas's level.", "eV": {"r²SCAN+rVV10": -1.42, "HSE06-D3(BJ)": -1.55, "rev-vdW-DF2": -1.19, "RPBE": 0.61, "ωB97M-V": -1.38}, "agreement": "The slab's 4 methods with dispersion agree on the sign, and span 0.36 eV, or 25% of r²SCAN+rVV10's value. RPBE, without dispersion, has the opposite sign to r²SCAN+rVV10."}, {"quantity": "reverse barrier", "definition": "The energy of the saddle less that of the path's end.", "eV": {"r²SCAN+rVV10": 0.54, "HSE06-D3(BJ)": 0.57, "rev-vdW-DF2": 0.48, "RPBE": 0.43, "ωB97M-V": 0.57}, "agreement": "The slab's 4 methods with dispersion span 0.09 eV, or 17% of r²SCAN+rVV10's value.", "zero_point_term_to_add_eV": {"r²SCAN+rVV10": -0.16}}, {"quantity": "largest rise", "definition": "Each method's own largest rise from one state to a later one, between the reactants and the products, among the states that it calculated. In r²SCAN+rVV10 it's from the adsorbed complex to the saddle.", "eV": {"r²SCAN+rVV10": 0.34, "HSE06-D3(BJ)": 0.39, "rev-vdW-DF2": 0.29, "RPBE": 0.61, "ωB97M-V": 0.45}, "agreement": "The slab's 4 methods with dispersion span 0.16 eV, or 47% of r²SCAN+rVV10's value.", "zero_point_term_to_add_eV": {"r²SCAN+rVV10": -0.08}}, {"quantity": "adsorption energy", "definition": "The energy of the adsorbed complex less that of the reactants apart. It's negative where the gas binds, before it reacts. Only places near the reacting sites were searched.", "eV": {"r²SCAN+rVV10": -1.75, "HSE06-D3(BJ)": -1.94, "rev-vdW-DF2": -1.48, "RPBE": 0.45, "ωB97M-V": -1.83}, "agreement": "The slab's 4 methods with dispersion agree on the sign, and span 0.46 eV, or 26% of r²SCAN+rVV10's value. RPBE, without dispersion, has the opposite sign to r²SCAN+rVV10."}, {"quantity": "reaction energy", "definition": "The energy of the products apart less that of the reactants apart. It's negative where the step releases energy. The surface after was relaxed from this path's end, and may not be in its lowest form.", "eV": {"r²SCAN+rVV10": -1.78, "HSE06-D3(BJ)": -1.95, "rev-vdW-DF2": -1.52, "RPBE": -0.42, "ωB97M-V": -1.81}, "agreement": "The slab's 4 methods with dispersion agree on the sign, and span 0.43 eV, or 24% of r²SCAN+rVV10's value. RPBE, without dispersion, has the same sign as r²SCAN+rVV10."}, {"quantity": "reaction energy to the lowest product found", "definition": "The same equation's energy, to the lowest product of a separate search over sites and conformers, which a learned potential proposed and DFT relaxed. No path to that product was calculated. This case's series take this value. Its route or site, before it relaxed: at an OH bonded to one Hf, with that group's own hydrogen. In it O121 is bonded to Sb127 and Hf97; Sb127 is bonded to O121, N129, N147 and Hf97. It's the lower of the two in r²SCAN+rVV10, but in RPBE the product of the plain reaction energy lies lower.", "eV": {"r²SCAN+rVV10": -2.32, "HSE06-D3(BJ)": -2.43, "rev-vdW-DF2": -1.98, "RPBE": -0.36, "ωB97M-V": -2.44}, "agreement": "The slab's 4 methods with dispersion agree on the sign, and span 0.46 eV, or 20% of r²SCAN+rVV10's value. RPBE, without dispersion, has the same sign as r²SCAN+rVV10."}, {"quantity": "reaction energy before anything leaves", "definition": "The energy of the path's end less that of the reactants apart.", "eV": {"r²SCAN+rVV10": -1.95, "HSE06-D3(BJ)": -2.12, "rev-vdW-DF2": -1.67, "RPBE": 0.18, "ωB97M-V": -1.96}, "agreement": "The slab's 4 methods with dispersion agree on the sign, and span 0.45 eV, or 23% of r²SCAN+rVV10's value. RPBE, without dispersion, has the opposite sign to r²SCAN+rVV10."}, {"quantity": "desorption energy of what leaves", "definition": "The energy of the products apart less that of the path's end. It includes the surface's relaxation afterwards, and no barrier to it was searched for.", "eV": {"r²SCAN+rVV10": 0.17, "HSE06-D3(BJ)": 0.17, "rev-vdW-DF2": 0.16, "RPBE": -0.61, "ωB97M-V": 0.14}, "agreement": "The slab's 4 methods with dispersion agree on the sign, and span 0.03 eV, or 18% of r²SCAN+rVV10's value. RPBE, without dispersion, has the opposite sign to r²SCAN+rVV10.", "zero_point_term_to_add_eV": {"r²SCAN+rVV10": -0.09}}], "rate_constants": {"about": "log₁₀ of rates in s⁻¹ over one saddle at one site, by harmonic transition-state theory. Each takes its method's energies, and r²SCAN+rVV10's quantum vibrations of the atoms that the zero-point terms cover, with those under 50 cm⁻¹ raised to that. The spread is that of the methods with dispersion. It isn't the whole error, since tunnelling, other paths, anharmonic motion and the other atoms' entropy are left out. None is given where a barrier is too low for the theory, or from a molecule that the method binds by under 3kT. They haven't been checked against measurements, and aren't rates of growth or etching.", "tables": [{"of": "From the adsorbed complex over the saddle. The molecule can desorb instead, so this doesn't rank gases by how readily they react.", "rates": [{"celsius": 100, "log10_per_second": {"r²SCAN+rVV10": 9.2, "HSE06-D3(BJ)": 8.5, "rev-vdW-DF2": 9.8, "RPBE": null, "ωB97M-V": 7.7}, "spread_in_decades": 2.1}, {"celsius": 200, "log10_per_second": {"r²SCAN+rVV10": 9.9, "HSE06-D3(BJ)": 9.4, "rev-vdW-DF2": 10.4, "RPBE": null, "ωB97M-V": 8.8}, "spread_in_decades": 1.6}, {"celsius": 300, "log10_per_second": {"r²SCAN+rVV10": 10.4, "HSE06-D3(BJ)": 10.0, "rev-vdW-DF2": 10.8, "RPBE": null, "ωB97M-V": 9.5}, "spread_in_decades": 1.3}, {"celsius": 400, "log10_per_second": {"r²SCAN+rVV10": 10.8, "HSE06-D3(BJ)": 10.4, "rev-vdW-DF2": 11.1, "RPBE": null, "ωB97M-V": 10.0}, "spread_in_decades": 1.1}]}]}, "states": {"about": "All of these are r²SCAN+rVV10's, unless a key names another method. An atom's number is its place in the cell, and a bonded neighbour is any atom within about 1.3 times the sum of the covalent radii, which at a saddle can be a mere contact. Energies count from the surface before the step, with any arriving gas far away. An imaginary wavenumber is from DFT's curvature along a direction that the optimiser's model gave, so its size is a lower limit. Stiff vibrations are the harmonic ones above 1300 cm⁻¹, of the atoms around the reacting bonds alone. A slab's gap and edges are those of the whole thin slab at its k-points, surface states and underside included, so they aren't the material's own. Where a molecule has no bound empty level, its LUMO is a state of its box. The dipole is the whole cell's, and is positive where its positive end is on top.", "in_order": [{"state": "the surface before the step", "is": "a minimum", "lengths_Å": {"O115–H118": 0.99}, "stiff_vibrations_per_cm": [3172], "bonded_neighbours_Å": {"O115": "H118 0.99, Hf108 2.12, Hf92 2.17", "H118": "O115 0.99"}, "bader_charges_e": {"O115": -1.32, "H118": 0.63}, "gap_eV": {"r²SCAN+rVV10": 4.86, "HSE06-D3(BJ)": 5.98}, "band_edges_from_the_vacuum_eV": {"r²SCAN+rVV10": {"highest_filled": -7.01, "lowest_empty": -2.15}, "HSE06-D3(BJ)": {"highest_filled": -7.74, "lowest_empty": -1.76}}, "dipole_e_Å": 0.01}, {"state": "the arriving gas", "is": "a molecule of SbC₆H₁₈N₃", "lengths_Å": {"Sb127–N138": 2.03}, "bonded_neighbours_Å": {"Sb127": "N129 2.03, N138 2.03, N147 2.05", "N138": "C137 1.45, C139 1.45, Sb127 2.03"}, "bader_charges_e": {"Sb127": 1.58, "N138": -1.25}, "homo_lumo_gap_eV": {"r²SCAN+rVV10": 3.8, "HSE06-D3(BJ)": 4.56}}, {"state": "the adsorbed complex", "is": "a minimum off the path, the lowest that was found with the gas whole, which may lie at another site", "energy_eV": -1.75, "lengths_Å": {"Sb127–N138": 2.07, "N129–Hf108": 2.38, "Sb127–Hf108": 3.55}, "bonded_neighbours_Å": {"Hf108": "O95 2.05, O82 2.10, O87 2.14, O110 2.21, O113 2.21, O115 2.21, N129 2.38, Sb127 3.55", "Sb127": "N147 2.03, N138 2.07, N129 2.22, Hf108 3.55, Hf102 3.65", "N129": "C130 1.48, C128 1.48, Sb127 2.22, Hf108 2.38", "N138": "C137 1.45, C139 1.46, Sb127 2.07"}, "bader_charges_e": {"Hf108": 2.72, "Sb127": 1.67, "N129": -1.22, "N138": -1.23, "sum over the atoms from the gas": 0.12}, "gap_eV": {"r²SCAN+rVV10": 3.59, "HSE06-D3(BJ)": 4.58}, "dipole_e_Å": 0.56, "other_bonds_since_the_reactants": "Hf102–Sb127 and Hf108–N129 formed"}, {"state": "the path's start", "is": "a minimum", "energy_eV": -1.57, "lengths_Å": {"H118–N138": 1.73, "Sb127–O115": 3.04, "O115–H118": 1.0, "Sb127–N138": 2.08}, "other_bonds_since_the_reactants": "Hf108–N147 formed"}, {"state": "the saddle", "is": "a saddle", "energy_eV": -1.42, "lengths_Å": {"H118–N138": 1.26, "Sb127–O115": 2.79, "O115–H118": 1.23, "Sb127–N138": 2.16}, "angles_deg": {"O115–H118–N138": 156, "Sb127–N138–H118": 86, "H118–O115–Sb127": 60, "N138–Sb127–O115": 57}, "imaginary_wavenumber_per_cm": 790, "bonded_neighbours_Å": {"O115": "H118 1.23, Hf92 2.05, Hf108 2.12", "H118": "O115 1.23, N138 1.26", "Sb127": "N129 2.03, N147 2.13, N138 2.16, Hf108 3.56", "N138": "H118 1.26, C137 1.46, C139 1.47, Sb127 2.16"}, "bader_charges_e": {"O115": -1.32, "H118": 0.57, "Sb127": 1.65, "N138": -1.2}, "gap_eV": {"r²SCAN+rVV10": 3.93, "HSE06-D3(BJ)": 4.86}, "dipole_e_Å": 0.94, "other_bonds_since_the_reactants": "Hf108–N147 formed"}, {"state": "the path's end", "is": "a minimum", "energy_eV": -1.95, "lengths_Å": {"H118–N138": 1.03, "Sb127–O115": 2.11, "O115–H118": 2.37, "Sb127–N138": 2.33}, "bonded_neighbours_Å": {"O115": "Hf92 2.07, Hf108 2.17, Sb127 2.11", "H118": "N138 1.03", "Sb127": "N129 2.10, N147 2.19, N138 2.33, O115 2.11, Hf108 3.34", "N138": "H118 1.03, C139 1.47, C137 1.47, Sb127 2.33"}, "bader_charges_e": {"O115": -1.31, "H118": 0.45, "Sb127": 1.72, "N138": -1.12}, "gap_eV": {"r²SCAN+rVV10": 3.34, "HSE06-D3(BJ)": 4.29}, "dipole_e_Å": 0.61, "other_bonds_since_the_reactants": "Hf108–N147 formed"}, {"state": "the surface after the step", "is": "a minimum", "lengths_Å": {"Sb127–O115": 1.97}, "bonded_neighbours_Å": {"O115": "Sb127 1.97, Hf92 2.09, Hf108 2.22", "Sb127": "O115 1.97, N129 2.01, N147 2.17, Hf108 3.24"}, "bader_charges_e": {"O115": -1.31, "Sb127": 1.71}, "gap_eV": {"r²SCAN+rVV10": 3.53, "HSE06-D3(BJ)": 4.39}, "band_edges_from_the_vacuum_eV": {"r²SCAN+rVV10": {"highest_filled": -5.29, "lowest_empty": -1.76}, "HSE06-D3(BJ)": {"highest_filled": -5.87, "lowest_empty": -1.48}}, "dipole_e_Å": 0.53, "other_bonds_since_the_reactants": "Hf108–N147 formed"}, {"state": "the leaving gas", "is": "a molecule of C₂H₇N", "lengths_Å": {"H118–N138": 1.01}, "bonded_neighbours_Å": {"H118": "N138 1.01", "N138": "H118 1.01, C139 1.45, C137 1.45"}, "bader_charges_e": {"H118": 0.34, "N138": -1.03}, "homo_lumo_gap_eV": {"r²SCAN+rVV10": 5.15, "HSE06-D3(BJ)": 5.6}}]}, "structures": {"about": "Positions in Å of the reacting groups and the atoms that hold them, with the vacuum along +z. The slab is periodic in its plane, so two bonded atoms may be printed a cell apart. The minima and saddles are r²SCAN+rVV10's.", "the path's start": "Hf92 7.74 5.36 14.48; Hf108 4.99 7.19 15.20; O115 6.77 6.32 16.06; H118 7.10 6.29 16.99; Sb127 5.09 5.31 18.38; C128 4.63 6.59 21.23; N129 4.42 5.52 20.28; C130 3.20 4.78 20.58; H131 4.73 6.18 22.24; H132 5.54 7.15 21.01; H133 3.79 7.30 21.26; H134 3.05 3.97 19.86; H135 2.31 5.42 20.56; H136 3.27 4.32 21.58; C137 7.70 6.41 19.72; N138 7.13 5.66 18.61; C139 7.84 4.38 18.45; H140 8.77 6.51 19.55; H141 7.55 5.90 20.69; H142 7.28 7.41 19.77; H143 7.80 3.76 19.35; H144 7.41 3.80 17.63; H145 8.88 4.59 18.21; C146 5.43 8.37 18.12; N147 4.61 7.26 17.59; C148 3.21 7.52 17.99; H149 6.47 8.29 17.81; H150 5.36 8.43 19.21; H151 5.04 9.31 17.72; H152 2.54 6.74 17.62; H153 2.88 8.47 17.57; H154 3.12 7.57 19.08", "the saddle": "Hf92 7.71 5.38 14.51; Hf108 5.02 7.18 15.19; O115 6.74 6.30 16.07; H118 7.26 6.17 17.18; Sb127 5.25 5.34 18.23; C128 5.02 6.54 21.14; N129 4.81 5.46 20.21; C130 3.77 4.56 20.66; H131 5.29 6.15 22.13; H132 5.83 7.20 20.82; H133 4.12 7.16 21.27; H134 3.61 3.75 19.94; H135 2.80 5.07 20.80; H136 4.04 4.10 21.62; C137 7.99 6.63 19.35; N138 7.37 5.75 18.36; C139 8.03 4.44 18.35; H140 9.06 6.70 19.12; H141 7.89 6.21 20.36; H142 7.57 7.62 19.32; H143 7.91 3.93 19.31; H144 7.61 3.80 17.57; H145 9.10 4.58 18.15; C146 5.43 8.42 18.07; N147 4.64 7.27 17.58; C148 3.24 7.46 18.04; H149 6.45 8.41 17.68; H150 5.44 8.46 19.17; H151 4.95 9.33 17.72; H152 2.60 6.64 17.71; H153 2.86 8.39 17.62; H154 3.19 7.52 19.13", "the path's end": "Hf92 7.70 5.39 14.50; Hf108 5.00 7.20 15.18; O115 6.73 6.25 16.11; H118 8.56 5.23 17.21; Sb127 5.88 5.34 17.81; C128 6.09 6.59 20.84; N129 5.80 5.55 19.89; C130 4.98 4.52 20.51; H131 6.62 6.19 21.73; H132 6.73 7.37 20.41; H133 5.18 7.09 21.22; H134 4.75 3.72 19.79; H135 4.02 4.92 20.88; H136 5.49 4.06 21.36; C137 8.82 6.48 18.75; N138 8.19 5.29 18.17; C139 8.54 4.06 18.90; H140 9.91 6.41 18.67; H141 8.56 6.55 19.81; H142 8.48 7.37 18.22; H143 8.12 4.12 19.91; H144 8.10 3.20 18.39; H145 9.62 3.95 18.96; C146 5.58 8.39 18.00; N147 4.83 7.22 17.50; C148 3.50 7.25 18.14; H149 6.59 8.42 17.62; H150 5.59 8.40 19.10; H151 5.07 9.30 17.68; H152 2.86 6.45 17.76; H153 3.02 8.21 17.92; H154 3.60 7.14 19.22"}, "notes_on_the_results": {"doubts": ["In the adsorbed complex, from which the barrier counts, the gas is bonded to Hf108 and not to the reacting site. By the saddle that hold has given way to Hf108–N147, and the value includes that change."]}, "run_times": ["search for the step's paths with the learned potential PET-MAD and D3(BJ) (154 atoms): 6,690 s on 16 vCPUs (AMD EPYC).", "first guesses at the step's saddles with the learned potential PET-MAD and D3(BJ) (154 atoms): 763 s on 16 vCPUs (AMD EPYC).", "searches for saddles and their ends with a learned potential, and not DFT, 3 runs (154 atoms): 34 to 479 s each on one shared H100.", "turning groups about their bonds, with no energies: 3 s on 4 vCPUs (AMD EPYC).", "relaxations with a learned potential, and not DFT, 2 runs (144 to 154 atoms): 54 to 57 s each on one shared H100.", "checks of the proposed structures with the learned potential PET-MAD and D3(BJ), 2 runs (154 atoms): 66 to 302 s each on 8 vCPUs (AMD EPYC).", "r²SCAN+rVV10 relaxation in our DFT code, with the learned potential PET-MAD choosing the steps, 10 runs (126 to 154 atoms): 46 to 368 s each on 16 vCPUs (AMD EPYC, Intel Xeon).", "r²SCAN+rVV10 single point in our DFT code, with a search for lower electronic states, 13 runs (126 to 154 atoms): 105 to 477 s each on 16 vCPUs (AMD EPYC, AMD EPYC 9755, Intel Xeon, Intel Xeon 6975P-C).", "r²SCAN+rVV10 relaxation of a molecule in our DFT code, with the learned potential PET-MAD choosing the steps (28 atoms): 65 s on 16 vCPUs (Intel Xeon).", "r²SCAN+rVV10 single point of a molecule in our DFT code, with a search for lower electronic states (28 atoms): 39 s on 16 vCPUs (Intel Xeon).", "r²SCAN+rVV10 search for saddles and their ends in our DFT code, with the learned potential PET-MAD choosing the steps (154 atoms): 5,133 s on 16 vCPUs (Intel Xeon).", "search for the lowest product with the learned potential PET-MAD and D3(BJ) (154 atoms): 1,269 s on 16 vCPUs (AMD EPYC).", "r²SCAN+rVV10 relaxation of a molecule in our DFT code, with the learned potential PET-MAD choosing the steps, 2 runs (10 atoms): 25 to 29 s each on 8 vCPUs (AMD EPYC).", "r²SCAN+rVV10 single point of a molecule in our DFT code, with a search for lower electronic states, 2 runs (10 atoms): 22 to 30 s each on 8 vCPUs (AMD EPYC, AMD EPYC 9755).", "rev-vdW-DF2 single point in our DFT code, with a search for lower electronic states, 2 runs (126 to 144 atoms): 72 to 107 s each on 16 vCPUs (AMD EPYC).", "RPBE single point in our DFT code, with a search for lower electronic states, 2 runs (126 to 144 atoms): 60 to 128 s each on 16 vCPUs (AMD EPYC, Intel Xeon).", "HSE06-D3(BJ) single point in our DFT code, with a search for lower electronic states (144 atoms): 1,233 s on 16 vCPUs (Intel Xeon).", "ωB97M-V single point in our DFT code, with a search for lower electronic states (144 atoms): 2,708 s on 16 vCPUs (AMD EPYC).", "rev-vdW-DF2 single point of a molecule in our DFT code, with a search for lower electronic states (28 atoms): 52 s on 16 vCPUs (Intel Xeon).", "RPBE single point of a molecule in our DFT code, with a search for lower electronic states (28 atoms): 14 s on 16 vCPUs (AMD EPYC).", "HSE06-D3(BJ) single point of a molecule in our DFT code, with a search for lower electronic states (28 atoms): 50 s on 16 vCPUs (Intel Xeon).", "ωB97M-V single point of a molecule in our DFT code, with a search for lower electronic states (28 atoms): 244 s on 16 vCPUs (Intel Xeon).", "rev-vdW-DF2 single point of a molecule in our DFT code, with a search for lower electronic states (10 atoms): 31 s on 8 vCPUs (Intel Xeon).", "RPBE single point of a molecule in our DFT code, with a search for lower electronic states (10 atoms): 13 s on 8 vCPUs (Intel Xeon).", "HSE06-D3(BJ) single point of a molecule in our DFT code, with a search for lower electronic states (10 atoms): 37 s on 8 vCPUs (Intel Xeon).", "ωB97M-V single point of a molecule in our DFT code, with a search for lower electronic states (10 atoms): 66 s on 8 vCPUs (Intel Xeon).", "HSE06-D3(BJ) single point in our DFT code, with a search for lower electronic states (126 atoms): 18 s on one H200.", "ωB97M-V single point in our DFT code, with a search for lower electronic states (126 atoms): 56 s on one H200.", "rev-vdW-DF2 single points on 4 structures in our DFT code, with a search for lower electronic states (154 atoms): 685 s on 16 vCPUs (Intel Xeon).", "RPBE single points on 4 structures in our DFT code, with a search for lower electronic states (154 atoms): 352 s on 16 vCPUs (AMD EPYC).", "HSE06-D3(BJ) single points on 4 structures in our DFT code, with a search for lower electronic states (154 atoms): 3,036 s on 16 vCPUs (AMD EPYC).", "ωB97M-V single points on 4 structures in our DFT code, with a search for lower electronic states (154 atoms): 22,755 s on 16 vCPUs (Intel Xeon).", "r²SCAN+rVV10 force constants by finite differences in our DFT code, 6 runs (28 to 154 atoms): 403 to 4,761 s each on 16 vCPUs (AMD EPYC, Intel Xeon).", "r²SCAN+rVV10 force constants by finite differences in our DFT code (10 atoms): 285 s on 8 vCPUs (Intel Xeon)."]}